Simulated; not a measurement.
{"formula": "Sc4Pd2CuIn", "space_group": "R-3m", "property": "orbital make-up of the electronic states", "method": {"name": "r²SCAN, with Löwdin's projections of the states", "program": "our DFT code", "known_error": "In our tests on 61 crystals, our DFT code and VASP agreed within 0.05 eV on a centre and 1 point on a share nine times in ten, but another choice of orbitals often changes a share by 10 to 60% of itself, and typically moves a centre by 0.1 eV, or by 0.3 for an early metal's d and 0.7 for a metal's p."}, "notes": ["Our DFT code projects the states on free atoms' orbitals, made orthogonal by Löwdin's method, and our own script averages over energy, so counts and shares are approximate.", "A shell's centre is the mean energy of the middle 80% of its filled states, over all its element's atoms, and its marks are the means around their 10% and 90% points. Its count includes its share of the bonds, so a formally empty shell has one too.", "Energies are from the Fermi level, and states are counted down to −12 eV, or −17 for Sc 3d, In 5s and In 5p. A shell may have gaps between its marks, so its centre is a mean and needn't be a level. Weight in a distant band can pull a mark far out, and the centre too.", "Densities of states are of both spins, and are converged to about 5%, except beside narrow peaks and in dips. Those at the Fermi level are averaged over about 0.1 eV, so beside a steep edge they take in its tail.", "The rest of the states lies in shells that aren't named, such as most elements' outer s, or in no orbital, as between the atoms. Most metals' empty p shells aren't projected on, so their neighbours' counts and shares take in part of that weight.", "The d shell of Sc is wide enough to take in part of the neighbours' states, so its weight in the filled states and at the Fermi level can be too high.", "These states are calculated without spin–orbit coupling, which would split In 5p."], "structure": {"cell": {"a": 4.734, "c": 23.184}, "sites": [["Sc", "6c", 0, 0, 0.1174], ["Sc", "6c", 0, 0, 0.3689], ["Pd", "6c", 0, 0, 0.2452], ["Cu", "3a", 0, 0, 0], ["In", "3b", 0, 0, 0.5]], "relaxed_in": "r²SCAN", "starting_structure": "a calculated one from the Alexandria database"}, "values": {"filled_shells": {"Sc 3d": {"electrons_per_atom": 1.8, "centre_eV": -2.08, "lower_mark_eV": -4.4, "upper_mark_eV": -0.3}, "Pd 4d": {"electrons_per_atom": 9.3, "centre_eV": -3.57, "lower_mark_eV": -4.2, "upper_mark_eV": -2.5}, "Cu 3d": {"electrons_per_atom": 9.7, "centre_eV": -3.41, "lower_mark_eV": -4.0, "upper_mark_eV": -2.8}, "In 5s": {"electrons_per_atom": 1.3, "centre_eV": -6.07, "lower_mark_eV": -7.5, "upper_mark_eV": -2.1}, "In 5p": {"electrons_per_atom": 2.8, "centre_eV": -2.37, "lower_mark_eV": -4.6, "upper_mark_eV": -0.6}}, "states_at_the_fermi_level_per_eV_per_atom": 0.6, "mean_states_per_eV_per_atom_in_ranges_from_the_fermi_level": {"−1.5 to 0 eV": 0.57, "−0.3 to 0 eV": 0.47, "0 to 0.3 eV": 0.71, "0 to 1.5 eV": 1.08}, "shares_at_the_fermi_level_percent": {"Sc 3d": 61, "Pd 4d": 9, "In 5p": 6, "Cu 3d": 2, "In 5s": 1, "the rest": 22}, "states_at_the_fermi_level_per_eV_per_atom_of_its_element": {"Sc 3d": 0.73, "Pd 4d": 0.2, "Cu 3d": 0.076, "In 5s": 0.041, "In 5p": 0.27}}, "ground_state": {"method": "r²SCAN", "program": "our DFT code", "energy_above_hull_meV_per_atom": 38, "magnetic_order": "none"}, "notes_on_the_results": {"notes": ["Within 1.5 eV of the Fermi level the density of states, per eV and atom and averaged over about 0.1 eV, is highest (1.84) at +0.65 eV. It stays above half of that from +0.43 to +0.83 eV. Within 1.5 eV of the Fermi level it is lowest (0.39) at +0.95 eV."]}, "run_times": {"this_property": ["Our DFT code, r²SCAN single point with density of states (8 atoms, 9×9×9 k-mesh, 16×16×16 k-mesh for the density of states): 17 s on 16 vCPUs (AMD EPYC)."]}}